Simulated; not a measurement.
{"material": "amorphous Al₆₂Si₃₈ oxynitride with 43% N", "nominal_atomic_percent": {"Al": 25.93, "N": 25.02, "O": 33.16, "Si": 15.89}, "how_its_cells_were_made": "The learned potential PET-MAD-S 1.6 cooled 6 melts of about 98 atoms (starting temperature 3500 to 4100 K) at 77 to 91 K/ps, with its pressure corrected to DFT's, to 45% of their starting temperature, and then to 300 K in a few ps. VASP, in r²SCAN+rVV10 without spin, then relaxed each glass's atoms and volume at 0 K. Springs kept the hot anions from pairing. So fast a quench leaves more disorder than a real glass has, and the composition may really crystallise or unmix.", "cell": "Number 6 of 6. One cell's values scatter about the glass's.", "atoms_in_the_cell": {"Al": 26, "N": 24, "O": 33, "Si": 15}, "structure": {"method": "A learned potential's quench, last relaxed in r²SCAN+rVV10 by our DFT code.", "cubic_cell_side_angstrom": 10.341, "positions_angstrom": {"Al": [[10.22, 7.09, 10.11], [9.5, 0.15, 2.72], [3.6, 7.17, 6.56], [1.61, 7.38, 3.08], [3.83, 5.36, 3.54], [1.19, 1.73, 7.76], [6.39, 6.69, 3.41], [5.29, 2.21, 9.44], [8.6, 10.01, 0.14], [7.1, 9.17, 4.71], [6.29, 3.67, 3.13], [7.05, 5.56, 5.64], [7.67, 2.25, 1.02], [2.25, 6.11, 0.75], [2.4, 0.48, 2.71], [4.57, 4.69, 0.5], [1.58, 3.87, 2.4], [2.4, 4.64, 5.79], [9.04, 7.49, 3.88], [3.91, 0.07, 8.71], [0.58, 7.08, 6.16], [7.53, 1.84, 5.48], [6.99, 0.44, 7.68], [1.18, 9.44, 4.83], [4.78, 0.54, 1.14], [0.42, 4.12, 9.64]], "N": [[0.65, 5.22, 5.76], [8.6, 4.58, 5.58], [7.74, 3.75, 2.01], [4.22, 6.19, 7.95], [3.86, 1.02, 5.26], [1.98, 7.78, 7.03], [0.74, 0.61, 3.68], [1.46, 2.3, 5.98], [4.61, 7.21, 3.15], [1.07, 7.62, 1.21], [9.38, 5.76, 3.12], [3.76, 1.36, 10.1], [6.29, 2.16, 4.16], [9.56, 4.05, 8.23], [2.65, 9.02, 3.7], [6.68, 7.05, 1.65], [5.6, 9.71, 3.83], [0.4, 7.78, 4.45], [7.41, 7.3, 4.82], [4.13, 6.62, 0.38], [3.62, 3.66, 6.83], [2.21, 5.64, 2.59], [5.22, 3.98, 9.3], [1.43, 2.66, 9.3]], "O": [[8.43, 2.39, 9.84], [7.26, 0.04, 6.0], [0.06, 4.12, 1.16], [4.26, 8.72, 8.81], [5.06, 9.17, 1.03], [3.31, 6.02, 5.2], [8.74, 5.86, 0.35], [9.86, 1.31, 7.91], [8.71, 8.16, 0.01], [2.28, 0.19, 8.01], [2.85, 4.11, 0.58], [8.59, 9.22, 3.55], [4.12, 1.11, 2.65], [4.58, 8.3, 5.73], [6.21, 4.84, 6.92], [6.43, 7.12, 9.36], [9.59, 6.65, 7.34], [1.05, 5.8, 9.71], [8.21, 0.7, 1.63], [0.31, 3.43, 3.76], [7.69, 10.16, 9.08], [4.87, 4.38, 2.23], [5.36, 0.93, 8.16], [0.8, 8.82, 9.27], [7.54, 2.18, 7.3], [0.47, 9.74, 6.45], [9.14, 1.74, 4.9], [1.95, 2.19, 1.77], [6.1, 5.12, 4.18], [2.99, 3.66, 4.29], [10.2, 10.02, 1.03], [2.4, 10.01, 1.1], [6.05, 1.7, 0.65]], "Si": [[4.75, 7.21, 9.14], [2.5, 2.44, 0.19], [8.85, 2.5, 8.3], [4.82, 4.59, 7.73], [5.04, 7.64, 1.53], [4.28, 8.64, 4.17], [8.99, 4.82, 1.73], [3.21, 2.46, 5.64], [5.05, 0.97, 4.1], [1.18, 9.18, 0.57], [0.37, 1.95, 4.72], [9.86, 4.78, 4.45], [7.51, 7.04, 0.22], [9.6, 5.05, 6.92], [1.38, 9.17, 7.67]]}}, "density": {"method": "The volume that VASP's r²SCAN+rVV10 gave after the learned potential's quench.", "known_error": "It was 4% from the measured density (root mean square) in 45 oxide glasses and dense films.", "g_per_cm3": 2.98}, "thermal_conductivity": {"method": "Calculated by the harmonic theory of Allen and Feldman, in r²SCAN+rVV10 without spin, by our plane-wave PAW DFT code. That relaxed the cell's atoms again at its volume, to 0.003 eV/Å, and found its force constants by perturbation theory, at 500 eV and Γ. They were interpolated to 4×4×4 wavevectors, with the long-ranged forces of the Born charges. A mode's diffusivity sums its couplings to the others by the heat flux, and we gave that sum's delta function a Gaussian's standard deviation of 1.7 meV, which is four spacings of the lower half of the modes. The modes have Bose–Einstein statistics, and the structure is frozen at every temperature. Anharmonicity, the long free paths of sound waves, any electrons' heat and a film's interfaces are left out.", "known_error": "It usually reads low, and it failed its check on films. For about 55 bulk oxide glasses at room temperature, it gave a median 0.8 of the measured value, and 0.65 to 1.1 for eight in ten. About a quarter of those were measured as diffusivities, which we multiplied by our own heat capacities. For 19 oxide and nitride films the median was 0.8 too, but that range was 0.5 to 1.6, and it predicted the changes between one laboratory's films no better than assuming none. In–Zn and In–Ga–Zn oxides read 0.45 to 0.75, and no oxide of Hf or Zr could be checked. Other temperatures are nearly unchecked, and the cold values can be much lower still, as Si₃N₄'s was at 100 K.", "at_300_k_w_per_m_k": 1.31, "along_x_y_and_z_at_300_k_w_per_m_k": [1.26, 1.33, 1.33], "by_temperature_w_per_m_k": {"100 K": 0.506, "150 K": 0.801, "200 K": 1.02, "250 K": 1.19, "300 K": 1.31, "400 K": 1.47, "500 K": 1.56, "600 K": 1.62}}, "dielectric_response": {"method": "Perturbation theory in r²SCAN+rVV10 by our DFT code, on a shifted 2×2×2 mesh, with the ions' part from the harmonic modes at Γ. One soft mode can dominate that part in a cell.", "known_error": "These weren't themselves checked against measurements. In 356 oxide cells both constants were a median 2% above those of a method in VASP, whose static constant erred by about 25% against measured oxides. That one was 1.6 to 1.8 times too high for five of nine films with much La or Zr, and only 0.4 to 0.6 of the four highest measured constants, those of Nb₂O₅, SrTa₂O₆, LaLuO₃ and a bismuth borate.", "electronic_dielectric_constant": 3.28, "static_dielectric_constant": 9.84, "mean_born_charges_e": {"Al": 2.75, "N": -2.25, "O": -1.94, "Si": 3.12}}, "run_times": ["r²SCAN+rVV10 relaxation, perturbation theory with a field and Allen–Feldman sums in our DFT code (98 atoms): 341 s on 16 vCPUs (AMD EPYC)."]}